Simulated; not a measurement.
{"formula": "LiAlSi2O6", "space_group": "C2/c", "property": "point defect", "of": {"defect": "Ti on Al's site"}, "method": {"name": "r²SCAN supercell at one k-point, searched from several starting structures in PBEsol, relaxed in VASP, given its energies by single points in our DFT code, corrected for its size, and set against HSE06's band edges", "program": "VASP 6.6.1 for the supercells' structures, with our DFT code for their energies, our DFT code for the band edges and the permittivity, and pydefect 0.10.1 for the correction", "known_error": "Twenty-nine levels of Ti to Cu, nearly all in tetrahedral semiconductors, were 0.2 eV from measured ones on average, but both in gaps of over 3.5 eV were 0.8 too high; formation energies were 0.5 eV off for Schottky and Frenkel pairs, nearly all in halides, and a like calculation of neutral oxygen vacancies was 0.8 eV off. All those tests but the oxygen vacancies' had VASP's energies for the supercells, and not our DFT code's. The cells weren't relaxed again in our DFT code, which would usually change the energies only slightly. A capture's relaxation and emission peak are more sensitive to that."}, "notes": ["Charges from +1 to −3 were calculated, in a supercell of 80 atoms whose images lie 9.5 Å apart. There, at one mean-value k-point, away from Γ, VASP relaxed 23 defect structures with PBEsol, and then, with r²SCAN, the best at each charge that the defect held. A relaxation stops, often at its first step in the second functional, once it is predicted to gain under 4 meV more in the first or 8 meV in the second, and that gain is counted. One that runs out of steps may have up to 50 meV left. The size correction (after Kumagai and Oba) uses a static permittivity of 7.0 to 13.4 by axis.", "Where Ti has a partly filled d or f shell, its levels are less sure, since r²SCAN misplaces such a shell.", "The remaining notes are on the crystal's structure and ground state.", "The gap in r²SCAN is typically 20 to 30% too narrow, by our tests."], "caution": "Some of these results are doubtful; see the notes after them.", "values": {"host_band_gap_eV": 7.54, "stable_charges": [1, 0, -1, -3], "transition_levels": [{"charges": "+1/0", "above_valence_band_eV": 4.15, "below_conduction_band_eV": 3.39}, {"charges": "0/-1", "above_valence_band_eV": 6.21, "below_conduction_band_eV": 1.33}, {"charges": "-1/-3", "above_valence_band_eV": 7.05, "below_conduction_band_eV": 0.49}], "formation_energy_with_fermi_level_at_valence_band_top_eV": {"+1": -3.95, "0": 0.21, "-1": 6.42, "-2": 13.72, "-3": 20.52}, "formation_energy_with_fermi_level_in_mid_gap_eV": -0.18, "growth_for_these_energies": {"favours_the_defect": "most", "chemical_potentials_from_elements_at_0_K_eV": {"Ti": -1.32, "Al": -1.95}, "in_equilibrium_with": ["the phases into which the crystal would decompose, in its place", "solid SiO₂ from the Materials Project", "solid LiAlSiO₄ from the Materials Project", "solid TiSi from the Materials Project", "solid Li₂Si₂O₅ from the Materials Project", "solid LiTi₂O₄ from the Materials Project"]}, "unpaired_electrons": {"+1": 0, "0": 1, "-1": 2, "-3": 0}, "capture_of_a_carrier": {"charge_before": 0, "captures": "hole", "zero_phonon_line_eV": 4.15, "relaxation_energy_eV": 1.25, "mean_phonon_energy_meV": 91, "huang_rhys_factor": 13.7, "classical_barrier_to_nonradiative_capture_eV": 1.69, "emission_peak_if_radiative_eV": 2.9, "emission_width_at_300_K_eV": 0.82}}, "structure": {"cell": {"a": 9.495, "b": 8.388, "c": 5.221, "beta": 110.42}, "sites": [["Li", "4e", 0, 0.2284, 0.25], ["Al", "4e", 0, 0.5929, 0.25], ["Si", "8f", 0.2061, 0.0937, 0.7416], ["O", "8f", 0.1095, 0.4171, 0.1416], ["O", "8f", 0.1348, 0.2673, 0.6997], ["O", "8f", 0.1441, 0.0158, 0.4367]], "relaxed_in": "r²SCAN", "starting_structure": "a measured one from the Crystallography Open Database"}, "ground_state": {"method": "r²SCAN", "program": "our DFT code", "energy_above_hull_meV_per_atom": 7, "magnetic_order": "none"}, "notes_on_the_results": {"notes": ["Aligned by the mean electrostatic potential, HSE06's valence-band top lies 0.88 eV below r²SCAN's, and its conduction-band bottom 0.20 eV above r²SCAN's, whose gap is 6.46 eV with the supercell's settings. Unless it is said below, a deep level stays put while those edges move, so its depth changes by that edge's shift.", "The formation energies and levels are from single points in our DFT code with r²SCAN, at the same k-point, on the structures that VASP relaxed: the perfect cell's and the defect's at charges of +1, 0, −1, −2 and −3. The elements' energies are our DFT code's too, as the chemical potentials are. The structures, the spins, the orbitals that decide which states count and the relaxation that follows a capture are VASP's. So are r²SCAN's own gap and band edges above, and the energy by which the perfect crystal traps a carrier, which therefore compares only roughly with the energies here.", "The level (−1/−3) takes more than one electron at once (negative U), and there the charge −2 lies 0.25 eV higher.", "At a charge of +1, it has 6 O at 1.83 to 2.07 Å, where Al had 6 O at 1.82 to 2.00 Å. At a charge of 0, with one unpaired electron and 94% of the atoms' spin on one Ti, it has 6 O at 1.89 to 2.11 Å, where Al had 6 O at 1.82 to 2.00 Å. At a charge of −1, with two unpaired electrons and 97% of the atoms' spin on one Ti, it has 6 O at 2.04 to 2.18 Å, where Al had 6 O at 1.82 to 2.00 Å. At a charge of −3, it has 4 O at 2.02 to 2.20 Å and 1 Si at 2.46 Å, where Al had 6 O at 1.82 to 2.00 Å (of which 2 O are now 2.53 Å away), and lies 0.5 Å off the site, and one O atom has moved 1.8 Å away from the defect's site.", "These energies put the crystal 7 meV per atom above its competing phases of other formulas, which is within the functional's error, so it is taken as level with them, which narrows the chemical potentials' range or fixes them.", "At a charge of 0 the defect can capture a hole from the valence-band top, which frees 4.15 eV. The atoms then move, by 1.9 amu^½ Å in mass-weighted distance, and give 1.25 eV to phonons, so the emission peaks at 2.90 eV. Of that relaxation, 0.50 eV is the correction for the cell's size, mostly for the ions' polarisation beyond it. The motion and its forces are only those within the cell. By the forces that set off that motion, the phonons' mean energy is 91 meV, and so the Huang–Rhys factor is 14. That makes the band 0.80 eV wide at half its height in the cold, and 0.82 eV at 300 K. The two states' parabolas cross 1.7 eV up, which is the classical barrier to capture without light. Any error in HSE06's gap passes into these energies. Stiff modes rule the phonons' mean energy, so the Huang–Rhys factor is a lower bound. This isn't the light of a transition within Ti's own d or f shells, which wasn't calculated. The hole is taken from its band's edge, though by this method it first traps itself in this crystal, by 1.02 eV, which would lower the zero-phonon line by as much. In our tests in GaN, this method's emission peaks were 0.15 to 0.9 eV too low.", "O₂ is taken as no richer than at 1000 K and 1 bar, and all else is at 0 K. With the Fermi level less than 3.95 eV above the valence-band top, or less than 1.12 eV below the conduction-band bottom, its energy is below zero, so it would form until it had pushed the Fermi level back.", "The size correction reaches 1.6 eV, so the energy at a charge of −3 is less sure. Each charge's spin was chosen at a k-point that splits degenerate levels, and in PBEsol unless another came close there, so a higher one may be the true one. Only the nearest neighbours are listed, so longer bonds may be left out. HSE06 often makes so wide a gap too narrow, by a few tenths of an eV or, in the widest, by over 2 eV, so levels may lie further from one edge or both than is given, and one just inside the true gap may be missed. The edges' error also passes into the formation energies of charged states, and of those with a shallow or localised carrier."]}, "run_times": {"this_property": ["Our DFT code, r²SCAN single point (20 atoms, 48 k-points): 7 s on 4 vCPUs (AMD EPYC).", "Our DFT code, HSE06 single point with band energies (20 atoms, 30 k-points, bands at 1 k-point): 32 s on 16 vCPUs (AMD EPYC).", "Our DFT code, r²SCAN single point with band energies (20 atoms, 96 k-points, bands at 4 k-points): 13 s on 4 vCPUs (AMD EPYC).", "Our DFT code, r²SCAN DFPT Γ-point phonons, permittivity and Born charges with their ground state (20 atoms, 48 k-points, further k-points of its own for the field's response): 26 s on 16 vCPUs (AMD EPYC).", "pydefect, finite-size charge corrections, 28 runs: 2 to 3 s each on 4 vCPUs, summing to 59 s.", "Our DFT code, r²SCAN single point, 6 runs (80 atoms, 1 k-point): from 13 s (charged cell) to 1.8 min (spin-polarised) on 4 vCPUs (Intel Xeon), summing to 3.5 min.", "Its runs, timed or not, include those on the perfect crystal, and any on an element, but not those behind its hull of competing phases."]}}